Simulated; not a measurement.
{"series": "Fluorite oxides with 1 Mg on cation sites and 1 anion vacancy, in a cell of 32 formula units, as a (111) film at -1% strain", "what_changes": "the host", "about": "These values are gathered from the members' own records, and the series may have further members that aren't given here. A pair of members is compared in the methods that have both. The methods disagree on it if two put it in opposite orders, each by more than any stated margin, and it's otherwise too close to tell if one is within that margin. Signs are counted likewise. A percentage is null where the mean size is within the margin. Agreement between methods doesn't show that they're right.", "quantities": [{"quantity": "the monoclinic (P2₁/c) phase's energy over that of the polar phase in the film's named orientation, in meV per formula unit"}, {"quantity": "the tetragonal (P4₂/nmc) phase's energy over that of the polar phase in the film's named orientation, in meV per formula unit"}, {"quantity": "the best-oriented polar phase's energy over that of the polar phase in the film's named orientation, in meV per formula unit"}, {"quantity": "the polar phase's gap, in eV", "methods_and_checks": ["DFT, from structures that the learned potential PET-MAD proposed. Each semilocal functional has its own relaxations, and any other method is a single point on those of r²SCAN+rVV10. A film is a bulk cell, strained from its own composition's stress-free polar phase. The gap counts a defect's level. The nearest checks against measurements follow. The HSE06 gap, against a film of Hf0.5Zr0.5O2: 6% too high on 1 value (mark 10%). This met our marks."], "members": [{"member": "Hf0.5Zr0.5O2", "r²SCAN+rVV10": 4.11, "r²SCAN": 4.18, "PBEsol": 3.69, "LDA": 3.66, "HSE06": 5.27}, {"member": "HfO2", "r²SCAN+rVV10": 4.2, "r²SCAN": 4.29, "PBEsol": 3.78, "LDA": 3.73, "HSE06": 5.38}, {"member": "ZrO2", "r²SCAN+rVV10": 4.01, "r²SCAN": 4.07, "PBEsol": 3.6, "LDA": 3.57, "HSE06": 5.15}], "agreement": {"margin": 0.03, "all methods": {"on_each_member's_sign": {"agree": 3, "disagree": 0}, "on_each_pair's_order": {"agree": 3, "disagree": 0}}, "r²SCAN against r²SCAN+rVV10": {"on_each_member's_sign": {"agree": 3, "disagree": 0}, "on_each_pair's_order": {"agree": 3, "disagree": 0}, "mean_difference": 0.0733, "mean_absolute_difference_as_percent_of_the_mean_size": 1.8, "mean_absolute_difference_in_changes_between_members_as_percent_of_their_mean_size": 15.8}, "PBEsol against r²SCAN+rVV10": {"on_each_member's_sign": {"agree": 3, "disagree": 0}, "on_each_pair's_order": {"agree": 3, "disagree": 0}, "mean_difference": -0.417, "mean_absolute_difference_as_percent_of_the_mean_size": 10.1, "mean_absolute_difference_in_changes_between_members_as_percent_of_their_mean_size": 5.3}, "LDA against r²SCAN+rVV10": {"on_each_member's_sign": {"agree": 3, "disagree": 0}, "on_each_pair's_order": {"agree": 3, "disagree": 0}, "mean_difference": -0.453, "mean_absolute_difference_as_percent_of_the_mean_size": 11.0, "mean_absolute_difference_in_changes_between_members_as_percent_of_their_mean_size": 15.8}, "HSE06 against r²SCAN+rVV10": {"on_each_member's_sign": {"agree": 3, "disagree": 0}, "on_each_pair's_order": {"agree": 3, "disagree": 0}, "mean_difference": 1.16, "mean_absolute_difference_as_percent_of_the_mean_size": 28.2, "mean_absolute_difference_in_changes_between_members_as_percent_of_their_mean_size": 21.1}}}, {"quantity": "the barrier to uniform reversal by the tetragonal structure, in meV per formula unit"}, {"quantity": "the barrier to uniform reversal across the cation planes, in meV per formula unit"}, {"quantity": "the barrier on the lowest free path found, in meV per formula unit"}, {"quantity": "the polarisation that reverses by the tetragonal structure, in μC/cm²", "methods_and_checks": ["DFT, from structures that the learned potential PET-MAD proposed. Each semilocal functional has its own relaxations, and any other method is a single point on those of r²SCAN+rVV10. A film is a bulk cell, strained from its own composition's stress-free polar phase. The nearest checks against measurements follow, for r²SCAN+rVV10. The polarisation by the tetragonal route, against spontaneous ones inferred from Y-doped HfO2 films: 12% off on 3 values (mark 20%). This met our marks. That polarisation, against √3 times the remanent one of (111) HfO2 films with Ce, Y or Zr: 2.1 times as large on 5 values (mark 20%); the changes are 46% off; 2 of 2 go the right way. This missed our marks. A remanent value counts only the part of a film that is polar and switches."], "members": [{"member": "Hf0.5Zr0.5O2", "r²SCAN+rVV10": 51.3, "r²SCAN": 49.6, "PBEsol": 51.8, "LDA": 53.6}, {"member": "HfO2", "r²SCAN+rVV10": 51.9, "r²SCAN": 50.1, "PBEsol": 52.1, "LDA": 54.2}, {"member": "ZrO2", "r²SCAN+rVV10": 51.0, "r²SCAN": 49.2, "PBEsol": 51.6, "LDA": 53.2}], "agreement": {"margin": 0.3, "all methods": {"on_each_member's_sign": {"agree": 3, "disagree": 0}, "on_each_pair's_order": {"agree": 1, "disagree": 0, "too_close_to_tell": 2}}, "r²SCAN against r²SCAN+rVV10": {"on_each_member's_sign": {"agree": 3, "disagree": 0}, "on_each_pair's_order": {"agree": 2, "disagree": 0, "too_close_to_tell": 1}, "mean_difference": -1.77, "mean_absolute_difference_as_percent_of_the_mean_size": 3.4, "mean_absolute_difference_in_changes_between_members_as_percent_of_their_mean_size": 11.1}, "PBEsol against r²SCAN+rVV10": {"on_each_member's_sign": {"agree": 3, "disagree": 0}, "on_each_pair's_order": {"agree": 1, "disagree": 0, "too_close_to_tell": 2}, "mean_difference": 0.433, "mean_absolute_difference_as_percent_of_the_mean_size": 0.8, "mean_absolute_difference_in_changes_between_members_as_percent_of_their_mean_size": 44.4}, "LDA against r²SCAN+rVV10": {"on_each_member's_sign": {"agree": 3, "disagree": 0}, "on_each_pair's_order": {"agree": 2, "disagree": 0, "too_close_to_tell": 1}, "mean_difference": 2.27, "mean_absolute_difference_as_percent_of_the_mean_size": 4.4, "mean_absolute_difference_in_changes_between_members_as_percent_of_their_mean_size": 11.1}}}, {"quantity": "the polarisation that reverses across the cation planes, in μC/cm²", "methods_and_checks": ["DFT, from structures that the learned potential PET-MAD proposed. Each semilocal functional has its own relaxations, and any other method is a single point on those of r²SCAN+rVV10. A film is a bulk cell, strained from its own composition's stress-free polar phase. The nearest checks against measurements follow, for r²SCAN+rVV10. The polarisation by the tetragonal route, against spontaneous ones inferred from Y-doped HfO2 films: 12% off on 3 values (mark 20%). This met our marks. That polarisation, against √3 times the remanent one of (111) HfO2 films with Ce, Y or Zr: 2.1 times as large on 5 values (mark 20%); the changes are 46% off; 2 of 2 go the right way. This missed our marks. A remanent value counts only the part of a film that is polar and switches."], "members": [{"member": "Hf0.5Zr0.5O2", "r²SCAN+rVV10": 65.4, "r²SCAN": 66.6, "PBEsol": 65.2, "LDA": 65.2}, {"member": "HfO2", "r²SCAN+rVV10": 66.0, "r²SCAN": 67.1, "PBEsol": 65.7, "LDA": 65.5}, {"member": "ZrO2", "r²SCAN+rVV10": 64.6, "r²SCAN": 65.9, "PBEsol": 64.5, "LDA": 64.7}], "agreement": {"margin": 0.3, "all methods": {"on_each_member's_sign": {"agree": 3, "disagree": 0}, "on_each_pair's_order": {"agree": 2, "disagree": 0, "too_close_to_tell": 1}}, "r²SCAN against r²SCAN+rVV10": {"on_each_member's_sign": {"agree": 3, "disagree": 0}, "on_each_pair's_order": {"agree": 3, "disagree": 0}, "mean_difference": 1.2, "mean_absolute_difference_as_percent_of_the_mean_size": 1.8, "mean_absolute_difference_in_changes_between_members_as_percent_of_their_mean_size": 14.3}, "PBEsol against r²SCAN+rVV10": {"on_each_member's_sign": {"agree": 3, "disagree": 0}, "on_each_pair's_order": {"agree": 3, "disagree": 0}, "mean_difference": -0.2, "mean_absolute_difference_as_percent_of_the_mean_size": 0.3, "mean_absolute_difference_in_changes_between_members_as_percent_of_their_mean_size": 14.3}, "LDA against r²SCAN+rVV10": {"on_each_member's_sign": {"agree": 3, "disagree": 0}, "on_each_pair's_order": {"agree": 2, "disagree": 0, "too_close_to_tell": 1}, "mean_difference": -0.2, "mean_absolute_difference_as_percent_of_the_mean_size": 0.4, "mean_absolute_difference_in_changes_between_members_as_percent_of_their_mean_size": 42.9}}}]}